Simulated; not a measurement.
{"film": "amorphous In–Zn oxide (In:Zn = 1:2)", "defect": "an oxygen vacancy", "method": "Plane-wave PAW DFT in VASP 6.6.1, with the potentials In_d, Ga_d_GW, Zn, O and H, at 450 eV, in a periodic amorphous cell of about 72 metal atoms, made self-consistent at the one k-point (¼, ¼, ¼). Each run begins with a rough one in PBEsol, which in a charged cell gives a BRMIX warning, as it starts from neutral atoms. Every run is a single point at a structure that r²SCAN relaxed in our DFT code, in a cell that a learned potential had quenched. A defect's structure is a minimum from a search about one site. It needn't be the lowest there, nor its charge the stable one. The cell has one defect for about 100 O, and a uniform background cancels any charge. Its O are matched to the perfect film's by the least movement, which also names any vacant site, and a distance from the defect is from the nearest of that site and its H. The O K edge is the absorption of X-rays by one O's 1s electron, in the dipole approximation, as the mean of three polarisations. The cell is made self-consistent, without spin, with a whole 1s electron or half of one taken from that O and from the cell, in the meta-GGA r²SCAN or LAK. With that density held, the empty levels are found at four special k-points. A line's energy is its level, plus the cost in total energy of the whole hole in the same functional, plus one constant for each method, which puts crystalline ZnO's highest peak at 537.6 eV, the median of seven published spectra, which span 1.1 eV. Lines are Gaussians, 1 eV wide at half height, and there are no vibrations or excitations of a second electron. Everything is for 528 to 548 eV. The edge is where the cross-section first reaches 0.25 Mb, the mean energy is weighted by it, and a peak is a maximum that stands out by 3% of the highest. An initial-state shift is the depth of r²SCAN's 1s level with no hole, less the mean in the perfect cell. For that, the levels of the half of the atoms that lie furthest from the defect are aligned with the perfect cell's. The O is the hydroxyl's, or at a vacancy the one within 4 Å whose level the vacancy changes most, up or down. It's compared with the O at the same site of the perfect film. A film's spectrum would be the mean over all its O. In, Ga and Zn count as bonded to O within 2.65, 2.35 and 2.5 Å, and to H within 2.45, 2.2 and 2.25, and H to O within 1.3.", "film's_making": "The film is modelled by 7 cubic, periodic and stoichiometric cells of 156 atoms, with no surface and no hydrogen of their own. A learned potential cooled each from a melt, at 10 K/ps from 1,900 to 700 K, at no pressure. 1 more of this film's cells was dropped for beginning to crystallise. r²SCAN relaxed the cells to zero pressure, though a cube keeps a shear stress of about 1 GPa, and aged them: it put a vacancy (neutral, and +2) or a proton at each O, or a hydride beside each metal atom, relaxed, undid that and relaxed again, and kept any form that was over 0.04 eV lower with no O–O or metal–metal bond. A wider search can still find lower ones. A sputtered or ALD film isn't made so, and its structure may differ.", "known_errors": "At three sites in r²SCAN with a whole hole, a 3×3×3 mesh in place of the four k-points changed the cross-section by 1% on average, and moved the edge and peaks by at most 0.1 eV, though a faint peak can come or go. No larger cell was tried, and no second code has repeated a spectrum.", "lab_check": "Six measured peaks of crystalline β-Ga₂O₃, In₂O₃ and Mg(OH)₂ were compared with our nearest ones. On the scale that we had fixed beforehand, from the highest peaks of ZnO and MgO, r²SCAN's with a whole hole were 1.0 eV off on average, or 30% of the peaks' spacing, which misses our bar of 15%. That matched different peaks of MgO, so after seeing the spectra we set the scale here on ZnO alone. On it the miss is 0.5 eV (15%) with a whole hole in either functional, which is no fresh test. Half a hole does as well on the oxides, but gives no separate first peak in the hydroxide. The heights weren't checked, and we found no measured spectrum of a film like these or of a defect.", "series": "O K edges: oxygen vacancies in amorphous In–Zn oxide (In:Zn = 1:2)", "cell": {"name": "cell 3, site 138", "atoms_with_no_defect": "In24 Zn48 O84", "side_Å": 12.44, "film's_density_g/cm³": 6.17}, "charge": "0", "metals_about_the_vacant_site_in_the_perfect_film": "In2Zn2", "atoms_within_4_Å_of_the_defect_or_described_below,_by_their_numbers_in_this_cell,_xyz_in_Å": "the vacant site: 0.00 0.00 0.00; In 2: 0.11 1.49 -0.82; Zn 35: 0.79 -0.92 -1.71; Zn 61: 1.93 0.71 1.31; In 23: -2.33 -0.84 0.81; O 96: -0.28 2.69 1.01; O 150: 1.47 -2.45 -0.69; O 74: -2.38 -1.43 -1.15; O 125: 2.38 1.83 -0.33; O 110: -1.75 1.65 -1.96; O 101: 1.24 -0.70 2.85; Zn 47: -1.68 1.83 2.04; Zn 42: -0.11 -3.21 0.25; Zn 63: -1.80 -0.27 -2.66; O 78: -1.34 -2.51 1.61; O 76: -1.84 0.06 2.72; O 81: 3.29 -0.63 0.84; O 95: -3.19 1.15 0.70; O 131: -0.23 -1.21 -3.35; O 84: 2.64 -0.49 -2.37; O 130: 0.79 2.28 -2.77; Zn 27: 3.29 -1.67 -0.82; In 11: -0.63 -1.55 3.51; Zn 58: -3.51 1.26 -1.24", "about_this_form": ["In r²SCAN this form's highest filled level lies over the conduction edge or within 0.3 eV of it, so in a larger cell the band may take its electrons."], "O": "atom 101", "is": "the most changed O within 4 Å", "neighbours_(and_how_many_O_each_metal_has)": "Zn at 1.97 Å (4 O), Zn at 2.01 Å (4 O), In at 2.15 Å (6 O), Zn at 2.20 Å (4 O)", "from_the_defect_Å": 3.18, "in_the_perfect_film": "Zn at 1.97 Å (4 O), Zn at 2.00 Å (4 O), In at 2.12 Å (6 O), Zn at 2.19 Å (5 O)", "moved_from_there_Å": 0.16, "initial-state_shift_in_r²SCAN_eV": 0.1, "of_which_the_change_from_the_perfect_film_eV": 0.22, "absorption_in_the_perfect_film": {"cross-section_in_Mb_at_every_0.5_eV_from_528_eV": {"r²SCAN, whole hole": "0.00 0.00 0.00 0.00 0.01 0.03 0.09 0.21 0.40 0.66 0.86 0.89 0.83 0.84 0.79 0.66 0.64 0.67 0.65 0.63 0.69 0.84 0.91 0.76 0.60 0.53 0.49 0.45 0.38 0.33 0.37 0.40 0.40 0.38 0.38 0.38 0.39 0.38 0.34 0.31 0.30", "r²SCAN, half a hole": "0.00 0.00 0.00 0.01 0.03 0.08 0.16 0.29 0.47 0.68 0.81 0.84 0.89 0.93 0.83 0.75 0.75 0.77 0.76 0.73 0.81 1.04 1.10 0.95 0.80 0.71 0.65 0.54 0.45 0.46 0.50 0.50 0.48 0.46 0.44 0.45 0.45 0.43 0.39 0.36 0.36", "LAK, whole hole": "0.00 0.00 0.00 0.00 0.01 0.04 0.11 0.24 0.45 0.69 0.85 0.86 0.81 0.81 0.73 0.64 0.64 0.65 0.62 0.61 0.68 0.82 0.86 0.72 0.56 0.50 0.46 0.42 0.36 0.33 0.35 0.39 0.39 0.38 0.38 0.39 0.40 0.38 0.34 0.31 0.30"}, "peaks_in_eV_(and_Mb)": {"r²SCAN, whole hole": "533.3 (0.90), 536.5 (0.67), 538.9 (0.91), 543.7 (0.41)", "r²SCAN, half a hole": "534.4 (0.93), 538.8 (1.11), 543.2 (0.50)", "LAK, whole hole": "533.2 (0.88), 536.4 (0.66), 538.8 (0.87), 546.0 (0.40)"}, "edge_eV": {"r²SCAN, whole hole": 531.63, "r²SCAN, half a hole": 531.35, "LAK, whole hole": 531.53}, "mean_energy_eV": {"r²SCAN, whole hole": 538.5, "r²SCAN, half a hole": 538.66, "LAK, whole hole": 538.46}}, "absorption_with_the_defect": {"cross-section_in_Mb_at_every_0.5_eV_from_528_eV": {"r²SCAN, whole hole": "0.00 0.00 0.00 0.00 0.01 0.05 0.10 0.21 0.48 0.83 0.99 0.92 0.77 0.75 0.74 0.63 0.60 0.64 0.64 0.61 0.61 0.73 0.82 0.75 0.62 0.56 0.52 0.46 0.39 0.35 0.38 0.43 0.44 0.43 0.41 0.41 0.41 0.36 0.31 0.30 0.30", "r²SCAN, half a hole": "0.00 0.00 0.00 0.01 0.04 0.09 0.16 0.33 0.60 0.86 0.97 0.88 0.84 0.89 0.80 0.71 0.72 0.76 0.74 0.67 0.73 0.93 1.01 0.89 0.79 0.74 0.66 0.54 0.45 0.47 0.52 0.53 0.53 0.50 0.49 0.50 0.46 0.40 0.37 0.36 0.35", "LAK, whole hole": "0.00 0.00 0.00 0.00 0.02 0.06 0.12 0.26 0.57 0.86 0.94 0.88 0.75 0.72 0.68 0.60 0.59 0.63 0.62 0.58 0.60 0.71 0.78 0.71 0.59 0.53 0.50 0.44 0.37 0.34 0.37 0.42 0.44 0.42 0.41 0.42 0.41 0.36 0.31 0.30 0.30"}, "peaks_in_eV_(and_Mb)": {"r²SCAN, whole hole": "533.0 (0.99), 536.8 (0.65), 539.0 (0.82), 543.8 (0.44)", "r²SCAN, half a hole": "533.0 (0.97), 534.5 (0.89), 536.6 (0.76), 538.9 (1.01), 543.4 (0.53)", "LAK, whole hole": "533.0 (0.94), 536.6 (0.63), 539.0 (0.78), 543.9 (0.44)"}, "edge_eV": {"r²SCAN, whole hole": 531.59, "r²SCAN, half a hole": 531.3, "LAK, whole hole": 531.48}, "mean_energy_eV": {"r²SCAN, whole hole": 538.47, "r²SCAN, half a hole": 538.59, "LAK, whole hole": 538.43}}, "change_from_the_perfect_film_eV": {"edge": {"r²SCAN, whole hole": -0.04, "r²SCAN, half a hole": -0.05, "LAK, whole hole": -0.05}, "mean energy": {"r²SCAN, whole hole": -0.03, "r²SCAN, half a hole": -0.07, "LAK, whole hole": -0.03}}, "run_times": ["r²SCAN ground state, with core levels and field gradients, in VASP, 2 runs (155 to 156 atoms): 564 to 632 s each on 16 vCPUs (AMD EPYC).", "r²SCAN single point with a core hole, and its absorption at that density, in VASP, 2 runs (155 to 156 atoms): 1,324 to 1,325 s each on 16 vCPUs (AMD EPYC, Intel Xeon).", "r²SCAN single point with half a core hole, and its absorption at that density, in VASP, 2 runs (155 to 156 atoms): 1,251 to 1,415 s each on 16 vCPUs (Intel Xeon).", "LAK single point with a core hole, and its absorption at that density, in VASP, 2 runs (155 to 156 atoms): 1,177 to 1,888 s each on 16 vCPUs (AMD EPYC, Intel Xeon).", "LAK ground state, with core levels and field gradients, in VASP, 2 runs (155 to 156 atoms): 844 to 955 s each on 16 vCPUs (AMD EPYC, Intel Xeon)."]}